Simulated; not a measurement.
{"material": "amorphous SiO₂/largely crystalline HfO₂ with an oxide layer of Gd, at 10.9×10¹⁴ cations/cm²", "family": "thinner and thicker dipole layers between amorphous silica and largely crystalline hafnia", "design": {"dopant": "Gd", "codopant": null, "share": 50, "cations": 12}, "added_cations_1e14_per_cm2": {"Gd": 10.88}, "method": "Learned potentials made this structure. NEP89 quenched the two films, and PET-MAD relaxed them, and then, with every mass set to 25 u, melted the middle of the stack at 5000 K, held it at 3200 K for 4.5 ps, cooled it to 1400 K in 9 ps and then to 100 K, and relaxed it. r²SCAN in VASP at 420 eV (PAW, Γ point, dipole correction) then relaxed it for up to 12 steps, towards 0.12 eV/Å. Atoms tagged 0 stayed where the potentials put them, and those tagged 2 moved as one body. A threshold shift is the vacuum step of a blank, which is the same stack with a layer of HfO₂, less this stack's. The learned potential is poor for open 4f shells, so it melted Y in place of Gd, and only the DFT relaxation tells the two apart. There Gd is trivalent, with its 4f electrons held in the core, so their levels are left out of the gap. Our DFT code has no PAW file of Eu, Gd or Yb with 4f in the core, so VASP calculated these cells. The undoped ones are our DFT code's. The blank's layer has as many cations as this one. What HSE06 adds to the blank is taken from a blank with eight. No cell was tested for whether bonds still join the silica to the hafnia.", "check_against_measurements": "At this dose the method failed its check. With La, Al and Y, mean shifts from the blank were 0.37 V off, where predicting no shift gives 0.29, though the three came out in the measured order. From the stack with no layer, which wasn't the check's zero, they were 0.20 V off. The measured values were interpolated or scaled from other doses, and the other elements and quantities are unchecked at this one. Measured with Gd alone, in other stacks: about −0.35 V from a cap of unknown dose, though +0.11 V without the gate's silicon overlayer (Caraveo-Frescas et al., Applied Physics Letters, 2012).", "limits": "There is no silicon channel, gate metal or fixed charge, and the layer was put at the interface by hand. The potentials have no explicit long-range electrostatics. PET-MAD's energies favour large dipoles more than r²SCAN's do, so it probably exaggerates differences between layers. The slab's free faces can set its gap. The melt's height is fixed by an assumed volume for each oxide, which the added thickness mostly repeats.", "note": "This is one small glass. Its step scatters from glass to glass by 0.6 to 1.2 V, depending on the layer, so only the mean of many is a prediction. A state's shares are of its weight inside VASP's PAW spheres, and another division would give other shares.", "zero_of_the_shifts": "The blank only adds HfO₂ to HfO₂, which should shift nothing, yet its vacuum step lies 0.41 ± 0.05 V from that of the stack with no layer, for an unknown cause. So the zero of these shifts is unsure by about that much, and those from the blank were mostly more negative than the measured ones.", "threshold_shift_of_all_cells_V": {"mean": -0.701, "standard_error": 0.078, "cells": 128, "mean_from_the_stack_with_no_layer": -0.291}, "r2SCAN": {"vacuum_step_hafnia_less_silica_eV": -1.193, "slab_gap_eV": 3.758, "highest_filled_state_shares": {"Si": 0.0, "O": 0.89, "Hf": 0.01, "Gd": 0.1}, "lowest_empty_state_shares": {"Si": 0.0, "O": 0.15, "Hf": 0.85, "Gd": 0.0}, "threshold_shift_V": -0.391, "largest_force_left_eV_per_angstrom": 0.211, "dopants": {"Gd": {"effective_coordination_number": 5.16, "oxygen_bond_angstrom": 2.285, "share_of_its_oxygens_on_Si": 0.47, "share_of_its_oxygens_on_Hf": 0.56}}, "Si_O_Si_bridges": 39, "oxygens_on_one_Si": 18, "O_O_bonds": 0}, "structure_from_the_learned_potentials": {"cell_angstrom": [10.5, 10.5, 31.0], "elements": "Si Si O O O O O Si O O Si O O O Si O O O Si O O Si Si O O O O Si O O O O Si O Si O Si O Si O O O O O Si O Si Si Si O O Si Si O O O O O O Si O O O O O Si O Si Si O Si O O O O Hf O Hf Hf Hf O O O O O O Hf Hf Hf O O O Hf Hf Hf O O O O O Hf O O O O Hf Hf O O Hf O Hf O O O Hf Hf O O O Hf Hf O O Hf O Hf Hf O Hf O Hf O O O O O O O O O O O O O Gd Gd O Gd O O Gd O O Gd O O O O O O Gd Gd Gd O Gd Gd O O Gd O Gd O O", "tags": "000111010100000011001001000110110001111011011111100000000101101100010110222122122112112112122112112122221111222212121212121111222122111111112222111111111111111111111111111111", "positions_angstrom": [[7.484, 8.54, 6.326], [7.099, 0.85, 6.315], [1.597, 6.34, 5.984], [7.315, 9.171, 14.982], [9.214, 6.73, 15.219], [6.244, 8.695, 11.477], [4.735, 9.194, 8.993], [2.302, 10.241, 11.281], [6.748, 2.186, 5.448], [8.37, 10.498, 11.849], [2.865, 2.581, 6.451], [6.34, 3.605, 7.559], [8.898, 7.745, 6.373], [1.711, 3.65, 6.014], [1.023, 4.974, 6.625], [5.766, 0.5, 7.214], [3.066, 0.534, 15.552], [9.873, 2.142, 11.344], [5.43, 6.338, 6.09], [4.28, 2.982, 5.811], [8.026, 9.839, 18.128], [6.027, 9.98, 8.465], [9.657, 0.68, 8.145], [9.979, 4.606, 9.979], [5.428, 6.012, 7.705], [2.886, 7.628, 7.941], [1.308, 4.886, 8.227], [4.946, 4.524, 10.941], [3.877, 5.777, 11.196], [9.919, 5.189, 6.434], [6.64, 0.225, 9.779], [1.605, 4.664, 12.525], [6.574, 5.019, 8.342], [10.076, 2.051, 8.939], [5.82, 3.424, 6.018], [1.58, 3.13, 10.199], [6.724, 10.194, 11.339], [6.501, 7.416, 16.581], [2.293, 5.944, 11.869], [6.456, 7.503, 5.66], [0.688, 10.412, 11.56], [7.901, 4.545, 16.213], [7.07, 8.876, 7.874], [1.39, 6.376, 10.531], [7.183, 0.742, 18.152], [6.201, 4.909, 9.92], [9.048, 5.158, 15.14], [6.125, 7.991, 15.1], [9.734, 0.435, 11.058], [3.097, 2.569, 8.05], [2.08, 8.963, 5.855], [1.762, 10.338, 6.685], [2.645, 7.499, 6.336], [8.332, 1.097, 7.335], [2.472, 10.2, 8.129], [7.482, 9.965, 5.514], [10.321, 6.966, 8.384], [2.563, 8.904, 10.363], [4.007, 6.961, 5.647], [0.515, 5.776, 9.348], [2.56, 7.14, 12.908], [2.395, 1.121, 5.93], [9.525, 10.317, 9.531], [2.919, 1.013, 10.43], [0.201, 0.15, 7.014], [9.241, 6.435, 7.263], [7.943, 5.784, 7.954], [10.487, 3.064, 10.08], [3.154, 8.936, 8.863], [3.185, 10.065, 12.608], [2.947, 2.462, 9.668], [5.884, 4.93, 5.362], [5.662, 4.202, 23.622], [5.664, 7.703, 23.615], [8.19, 0.709, 23.816], [8.194, 6.066, 20.188], [8.187, 7.707, 23.813], [4.406, 0.702, 25.199], [7.882, 9.374, 20.197], [9.655, 4.205, 25.211], [2.936, 7.699, 23.806], [9.576, 1.452, 14.453], [6.886, 4.366, 19.872], [0.415, 0.715, 23.617], [1.801, 2.104, 14.011], [3.084, 9.468, 17.688], [4.407, 4.2, 25.204], [3.968, 0.7, 17.335], [0.418, 7.504, 21.515], [5.696, 2.454, 25.579], [9.115, 0.494, 20.566], [0.411, 4.203, 23.628], [9.656, 7.706, 25.2], [2.988, 6.005, 19.985], [0.788, 0.919, 15.44], [3.256, 2.448, 25.633], [1.192, 9.445, 21.854], [3.992, 0.714, 19.497], [0.447, 9.457, 25.562], [4.32, 5.831, 21.522], [1.824, 9.453, 24.094], [0.413, 7.701, 23.617], [2.94, 0.706, 23.808], [3.257, 9.45, 25.62], [5.014, 4.767, 15.98], [0.34, 0.853, 21.533], [5.632, 4.292, 21.512], [5.408, 4.03, 12.374], [8.506, 5.961, 25.632], [9.659, 0.706, 25.202], [5.666, 0.713, 23.62], [1.82, 2.453, 24.107], [1.67, 5.868, 21.941], [5.695, 9.454, 25.566], [4.279, 2.87, 21.03], [7.072, 5.955, 24.104], [2.748, 2.401, 19.78], [8.187, 4.206, 23.825], [9.293, 8.057, 20.483], [3.257, 5.955, 25.63], [5.326, 7.73, 21.446], [7.074, 9.457, 24.103], [1.654, 2.476, 21.906], [6.819, 9.442, 21.905], [8.194, 2.449, 20.379], [6.836, 2.535, 21.911], [4.404, 7.7, 25.194], [1.819, 5.95, 24.107], [8.508, 9.456, 25.631], [0.371, 4.177, 21.405], [0.446, 5.957, 25.578], [7.072, 2.456, 24.109], [8.463, 6.344, 18.261], [9.666, 5.824, 21.567], [4.162, 9.384, 21.645], [1.413, 0.884, 19.866], [9.474, 3.972, 19.731], [6.871, 5.981, 21.969], [0.441, 9.47, 15.87], [5.872, 2.159, 14.58], [8.508, 2.455, 25.638], [5.695, 5.954, 25.571], [0.448, 2.452, 25.581], [2.936, 4.202, 23.822], [5.971, 0.725, 17.128], [8.753, 8.184, 16.604], [3.064, 4.611, 16.74], [0.489, 1.996, 17.007], [5.216, 0.762, 21.423], [6.72, 0.759, 19.757], [6.085, 6.809, 13.964], [6.243, 5.529, 17.605], [5.987, 0.607, 12.457], [6.762, 7.635, 19.96], [3.985, 1.399, 13.668], [3.183, 2.513, 17.806], [2.296, 6.531, 16.672], [9.62, 2.571, 21.802], [4.116, 7.647, 19.797], [8.58, 4.506, 13.721], [1.502, 7.433, 19.855], [0.141, 3.366, 13.422], [6.317, 4.385, 14.262], [7.471, 0.745, 14.15], [4.141, 5.124, 18.607], [2.472, 8.419, 15.839], [4.559, 7.956, 12.643], [8.107, 2.083, 18.212], [4.186, 3.287, 10.222], [2.733, 9.365, 19.861], [1.725, 4.221, 19.794], [9.633, 3.531, 17.474], [4.635, 8.662, 14.865], [10.436, 4.36, 15.536]]}, "structure_after_r2SCAN": {"cell_angstrom": [10.5, 10.5, 31.0], "elements": "Si Si O O O O O Si O O Si O O O Si O O O Si O O Si Si O O O O Si O O O O Si O Si O Si O Si O O O O O Si O Si Si Si O O Si Si O O O O O O Si O O O O O Si O Si Si O Si O O O O Hf O Hf Hf Hf O O O O O O Hf Hf Hf O O O Hf Hf Hf O O O O O Hf O O O O Hf Hf O O Hf O Hf O O O Hf Hf O O O Hf Hf O O Hf O Hf Hf O Hf O Hf O O O O O O O O O O O O O Gd Gd O Gd O O Gd O O Gd O O O O O O Gd Gd Gd O Gd Gd O O Gd O Gd O O", "tags": "000111010100000011001001000110110001111011011111100000000101101100010110222122122112112112122112112122221111222212121212121111222122111111112222111111111111111111111111111111", "positions_angstrom": [[7.484, 8.54, 6.326], [7.099, 0.85, 6.315], [1.597, 6.34, 5.984], [7.844, 9.218, 14.68], [9.509, 6.851, 14.637], [6.551, 8.656, 11.288], [4.735, 9.194, 8.993], [2.461, 10.266, 11.298], [6.748, 2.186, 5.448], [8.551, 10.491, 11.815], [2.865, 2.581, 6.451], [6.34, 3.605, 7.559], [8.898, 7.745, 6.373], [1.711, 3.65, 6.014], [1.023, 4.974, 6.625], [5.766, 0.5, 7.214], [3.553, 0.751, 15.327], [9.915, 2.134, 11.315], [5.43, 6.338, 6.09], [4.28, 2.982, 5.811], [8.853, 9.9, 17.759], [6.027, 9.98, 8.465], [9.657, 0.68, 8.145], [10.04, 4.631, 10.023], [5.428, 6.012, 7.705], [2.886, 7.628, 7.941], [1.308, 4.886, 8.227], [4.992, 4.542, 10.911], [4.077, 5.9, 11.141], [9.919, 5.189, 6.434], [6.708, 0.256, 9.737], [1.986, 4.713, 12.466], [6.574, 5.019, 8.342], [10.076, 2.051, 8.939], [5.82, 3.424, 6.018], [1.585, 3.068, 10.221], [6.948, 10.181, 11.273], [7.082, 7.543, 16.352], [2.502, 6.063, 11.825], [6.456, 7.503, 5.66], [0.851, 10.482, 11.557], [8.287, 4.723, 15.883], [7.07, 8.876, 7.874], [1.512, 6.393, 10.501], [8.035, 0.817, 17.791], [6.28, 4.885, 9.93], [9.349, 5.28, 14.696], [6.65, 8.072, 14.875], [9.893, 0.433, 11.024], [3.097, 2.569, 8.05], [2.08, 8.963, 5.855], [1.762, 10.338, 6.685], [2.645, 7.499, 6.336], [8.332, 1.097, 7.335], [2.472, 10.2, 8.129], [7.482, 9.965, 5.514], [10.321, 6.966, 8.384], [2.591, 8.919, 10.365], [4.007, 6.961, 5.647], [0.562, 5.807, 9.361], [2.778, 7.274, 12.847], [2.395, 1.121, 5.93], [9.652, 10.288, 9.514], [3.085, 1.04, 10.432], [0.201, 0.15, 7.014], [9.241, 6.435, 7.263], [7.943, 5.784, 7.954], [10.495, 3.074, 10.056], [3.154, 8.936, 8.863], [3.431, 10.071, 12.552], [2.978, 2.476, 9.66], [5.884, 4.93, 5.362], [6.612, 4.243, 23.253], [6.614, 7.743, 23.246], [9.139, 0.75, 23.447], [9.114, 6.073, 19.803], [9.136, 7.748, 23.444], [5.355, 0.743, 24.83], [8.793, 9.401, 19.809], [10.605, 4.246, 24.842], [3.885, 7.74, 23.437], [9.978, 1.535, 14.516], [7.658, 4.52, 19.458], [1.365, 0.756, 23.249], [2.093, 2.03, 13.679], [3.928, 9.557, 17.311], [5.357, 4.241, 24.836], [4.776, 0.792, 16.897], [1.296, 7.565, 21.167], [6.645, 2.495, 25.21], [10.044, 0.5, 20.21], [1.361, 4.243, 23.259], [10.605, 7.746, 24.831], [3.822, 6.029, 19.79], [1.341, 1.105, 15.306], [4.206, 2.489, 25.265], [2.122, 9.49, 21.504], [4.913, 0.786, 19.092], [1.397, 9.498, 25.193], [5.251, 5.88, 21.248], [2.774, 9.494, 23.726], [1.363, 7.742, 23.248], [3.889, 0.746, 23.44], [4.206, 9.491, 25.251], [5.406, 4.976, 15.794], [1.285, 0.884, 21.169], [6.55, 4.344, 21.151], [5.368, 3.897, 12.325], [9.456, 6.001, 25.264], [10.609, 0.747, 24.834], [6.616, 0.753, 23.251], [2.769, 2.493, 23.739], [2.571, 5.916, 21.613], [6.645, 9.494, 25.198], [5.194, 2.926, 20.706], [8.021, 5.996, 23.736], [3.669, 2.47, 19.437], [9.137, 4.246, 23.456], [10.203, 8.103, 20.103], [4.207, 5.996, 25.262], [6.278, 7.74, 21.071], [8.024, 9.498, 23.734], [2.577, 2.505, 21.577], [7.769, 9.462, 21.534], [9.13, 2.412, 20.046], [7.784, 2.608, 21.539], [5.354, 7.741, 24.826], [2.769, 5.99, 23.738], [9.458, 9.497, 25.262], [1.228, 4.211, 21.082], [1.396, 5.998, 25.21], [8.021, 2.497, 23.741], [9.426, 6.288, 17.861], [10.584, 5.89, 21.202], [5.113, 9.377, 21.248], [2.339, 0.954, 19.511], [10.234, 4.066, 19.482], [7.823, 6.019, 21.61], [0.975, 9.603, 15.717], [6.136, 2.264, 14.502], [9.457, 2.496, 25.27], [6.645, 5.995, 25.202], [1.397, 2.493, 25.213], [3.886, 4.242, 23.453], [6.857, 0.82, 16.71], [9.491, 8.26, 16.184], [3.465, 4.627, 16.572], [1.333, 2.548, 16.632], [6.118, 0.806, 21.059], [7.622, 0.801, 19.403], [6.471, 6.874, 13.76], [6.742, 5.68, 17.402], [6.206, 0.539, 12.427], [7.688, 7.662, 19.561], [4.355, 1.599, 13.335], [4.011, 2.537, 17.483], [2.747, 6.621, 16.532], [10.554, 2.567, 21.442], [5.048, 7.582, 19.427], [8.822, 4.469, 13.379], [2.401, 7.469, 19.553], [0.461, 3.368, 13.198], [6.586, 4.483, 14.052], [7.814, 0.863, 14.178], [4.778, 5.006, 18.402], [2.98, 8.486, 15.587], [4.856, 8.057, 12.517], [8.971, 2.148, 17.875], [4.168, 3.406, 10.131], [3.659, 9.388, 19.481], [2.536, 4.245, 19.507], [10.184, 3.911, 17.142], [5.165, 8.792, 14.695], [10.781, 4.587, 15.091]]}, "run_times": ["melt and quench of 2 cells with the learned potential PET-MAD, 64 runs (174 atoms): 2,160 to 6,438 s each on 4 vCPUs (AMD EPYC, Intel Xeon).", "r²SCAN relaxation in VASP, 128 runs (174 atoms): 1,332 to 7,507 s each on 16 vCPUs (AMD EPYC, Intel Xeon).", "HSE06 single point in VASP, 4 runs (174 atoms): 1,498 to 1,744 s each on 16 vCPUs (AMD EPYC)."]}